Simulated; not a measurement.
{"formula": "CsYSe2", "space_group": "P6_3/mmc", "property": "relaxed structure and formation energy", "method": {"name": "r²SCAN+rVV10", "program": "dft"}, "notes": ["A learned potential took the relaxation's first steps, and DFT finished it. No distortion of lower symmetry was looked for, except any that an order of spins or orbitals brings, so the crystal may be unstable against one.", "The hull is built from a list of measured and predicted phases of these elements, in the same method. Most of those were relaxed by a learned potential and then loosely by DFT, which in a few left the potential's cell as it was.", "In our tests the cohesive energies of 22 transition metals missed by 0.4 eV per atom on average, and a compound carries its elements' errors in proportion.", "The formation energy is relative to bcc Cs, hcp Y (ferromagnetic in r²SCAN+rVV10, unlike the real metal; the moments lower that metal by about 40 meV per Y atom) and trigonal Se.", "The gap in r²SCAN+rVV10 is typically 20 to 30% too narrow, by our tests."], "caution": "Some of these results are doubtful; see the notes after them.", "structure": {"cell": {"a": 4.212, "c": 16.603}, "sites": [["Cs", "2c", "1/3", "2/3", 0.25], ["Y", "2a", 0, 0, 0], ["Se", "4f", "1/3", "2/3", 0.5937]], "relaxed_in": "r²SCAN+rVV10", "before_relaxation": {"source": "a calculated one from the Alexandria database", "space_group": "P6_3/mmc", "cell": {"a": 4.267, "c": 16.724}, "sites": [["Cs", "2c", "1/3", "2/3", 0.25], ["Y", "2a", 0, 0, 0], ["Se", "4f", "1/3", "2/3", 0.5932]]}}, "values": {"formation_energy_eV_per_atom": -2.048, "energy_above_hull_meV_per_atom": 0, "cohesive_energy_eV_per_atom": 4.68, "band_gap_eV": 2.21, "gap_is_direct": false, "least_direct_gap_eV": 2.92, "density_g_per_cm3": 4.94, "volume_Å3_per_atom": 31.88, "magnetic_order": "none", "dimensions_of_bonding": 3, "is_polar": false, "nearest_neighbours_Å": {"Y–Se": 2.89, "Cs–Se": 3.56}, "neighbours": {"Cs": "6 Se at 3.56 Å [distorted CsSe₆ trigonal prism]", "Y": "6 Se at 2.89 Å [YSe₆ octahedron, angles 86 to 94°]", "Se": "3 Y at 2.89 Å and 3 Cs at 3.56 Å"}, "lowest_mixture_of_other_formulas": [{"formula": "Cs3Y7Se12", "space_group": "Pmn2_1", "share_of_atoms": 0.786, "formation_energy_eV_per_atom": -2.131, "structure_is_from": "the Materials Project"}, {"formula": "Cs2Se", "space_group": "Pnma", "share_of_atoms": 0.214, "formation_energy_eV_per_atom": -1.319, "structure_is_from": "the Materials Project"}], "energy_above_that_mixture_meV_per_atom": -91}, "notes_on_the_results": {"notes": ["Through its 6 Se, Y shares edges with 6 Y. That count leaves out Cs.", "Another structure of this formula, one built by analogy with a form of NaYSe₂, in space group R-3m, lies 3 meV per atom above the crystal, which counts as a tie, and has nearly the same volume.", "No moments survive from a start with parallel spins.", "The band gap is indirect, from Γ to M. The least direct gap lies at M."], "on_the_method": {"known_error": "On compounds with a large volume per atom in our tests, it missed measured formation enthalpies by 0.06 eV per atom and volumes by 1.7% on average. Its competing phases and elements may have used any of our builds. Put on one zero, their energies agreed within 0.13 meV per atom in nine of ten, but about one magnetic run in fifty ended in another state."}}, "run_times": {"relaxation_and_ground_state": ["The learned potential PET-MAD, first guess at the structure, which DFT may not use (8 atoms): 7 s on 4 vCPUs (AMD EPYC).", "r²SCAN+rVV10 single point, 2 runs (8 atoms): 13 s (243 k-points) and 18 s (54 k-points, spin-polarised) on 4 vCPUs (Intel Xeon).", "r²SCAN+rVV10 relaxation (8 atoms, 54 k-points, 5 steps): 18 s on 4 vCPUs (Intel Xeon).", "r²SCAN+rVV10 single point with band energies, 2 runs (8 atoms, 72 k-points): 11 s (bands at 8 k-points) and 20 s (bands at 47 k-points) on 4 vCPUs (Intel Xeon).", "Together these used 5.8 vCPU-minutes."]}}